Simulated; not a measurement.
{"formula": "MgGaAs", "space_group": "C2", "property": "elastic stiffness", "method": {"name": "r²SCAN, from the stresses under strains of about 1% with the atoms relaxed, at 0 K", "program": "dft", "known_error": "In our tests of r²SCAN on semiconductors and insulators without moments, the bulk modulus was typically 6% from the measured one (167 crystals), and the shear modulus 4%, mostly too high (57). The strained cells have tetrahedra with Blöchl's correction."}, "notes": ["The constants are the independent ones, in Voigt's notation, with x along a and y in the plane of a and b.", "The first three moduli are a polycrystal's, as Hill's means of Reuss's and Voigt's bounds, and they give the sound speeds and the Debye temperature. The hydrostatic bulk modulus is a single crystal's, in the limit of zero pressure. The minimum conductivity is Cahill's estimate of what vibrations alone would carry in the same solid fully disordered, at high temperature, and isn't the crystal's.", "An elastically stable crystal can still have unstable vibrations."], "caution": "The crystal's structure or ground state is in some doubt; see the notes after the results.", "values": {"bulk_modulus_GPa": 54.5, "shear_modulus_GPa": 29.3, "young_modulus_GPa": 74.5, "poisson_ratio": 0.27, "elastically_stable": true, "elastic_constants_GPa": {"C11": 85.1, "C12": 40.2, "C13": 36.0, "C22": 117, "C23": 21.5, "C33": 95.4, "C44": 30.8, "C55": 29.2, "C66": 24.8, "C15": -3.7, "C25": 2.9, "C35": 2.3, "C46": 5.0}, "density_g_per_cm3": 4.18, "hydrostatic_bulk_modulus_GPa": 54.3, "bulk_modulus_bounds_GPa": [54.3, 54.7], "shear_modulus_bounds_GPa": [28.3, 30.3], "universal_anisotropy_index": 0.35, "bulk_over_shear_modulus": 1.86, "young_moduli_along_x_y_z_GPa": [61.4, 96.7, 79.5], "linear_compressibilities_along_x_y_z_per_TPa": [6.4, 5.1, 6.92], "longitudinal_sound_speed_km_per_s": 4.73, "transverse_sound_speed_km_per_s": 2.65, "mean_sound_speed_km_per_s": 2.95, "debye_temperature_K": 311, "minimum_lattice_thermal_conductivity_W_per_m_K": 0.7}, "structure": {"cell": {"a": 7.859, "b": 4.545, "c": 7.936, "beta": 108.54}, "sites": [["Mg", "4c", 0.2322, 0, 0.1499], ["Ga", "4c", 0.1925, 0.0612, 0.5131], ["As", "4c", 0.0868, 0.998, 0.785]], "relaxed_in": "r²SCAN", "starting_structure": "a calculated one from the Alexandria database"}, "ground_state": {"method": "r²SCAN", "program": "dft", "energy_above_hull_meV_per_atom": 117, "magnetic_order": "none"}, "notes_on_the_results": {"notes": ["The remaining notes are on the crystal's structure and ground state.", "In r²SCAN, a gap as narrow as this crystal's is often half the real one, or less."]}, "run_times": {"this_property": ["r²SCAN relaxation in a fixed cell for the elastic constants, 8 runs (6 atoms, 2,025 k-points): from 57 s to 3.0 min (both of those: 5 steps) on 16 vCPUs (Intel Xeon), summing to 14 min."]}}